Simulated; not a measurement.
{"formula": "BaSnTe2", "space_group": "P4/mmm", "property": "effective masses", "method": {"name": "r²SCAN+rVV10 without spin–orbit coupling or phonons, as the bare bands' conductivity masses, averaged over each edge's carriers at 300 K", "program": "The DFT code and BoltzTraP2 26.3.1", "known_error": "In our tests against HSE06 with spin–orbit coupling, r²SCAN's mean masses were 8% off for the electrons of 12 semiconductors and 13% off for the holes of nine, which were mostly too light."}, "notes": ["A carrier's mass is the harmonic mean over directions.", "The distance to the next band is the least at one k-point, among the states within 0.1 eV of the edge.", "Spin–orbit coupling on its heavy atoms can change the masses markedly.", "The remaining notes are on the crystal's structure and ground state.", "Without spin–orbit coupling, a narrow gap in r²SCAN+rVV10 of a compound of Sb, Te, Hg or Tl can be too wide as well as too narrow.", "With spin–orbit coupling a gap in r²SCAN+rVV10 is usually too narrow, so it needn't be nearer the real one than the gap without."], "structure": {"cell": {"a": 4.753, "c": 6.727}, "sites": [["Ba", "1a", 0, 0, 0], ["Sn", "1d", 0.5, 0.5, 0.5], ["Te", "1b", 0, 0, 0.5], ["Te", "1c", 0.5, 0.5, 0]], "relaxed_in": "r²SCAN+rVV10", "starting_structure": "a calculated one from the Open Quantum Materials Database"}, "values": {"electron_mass_mₑ": 0.18, "electron_masses_by_direction_mₑ": {"in the ab plane": 0.13, "along c": 0.52}, "electron_density_of_states_mass_mₑ": 0.37, "effective_density_of_conduction_states_at_300_K_per_cm3": 5.6e+18, "conduction_bottom_at": "R", "distance_to_the_next_conduction_band_eV": 0.02, "hole_mass_mₑ": 0.15, "hole_masses_by_direction_mₑ": {"in the ab plane": 0.12, "along c": 0.25}, "hole_density_of_states_mass_mₑ": 0.24, "effective_density_of_valence_states_at_300_K_per_cm3": 3e+18, "valence_top_at": "R", "distance_to_the_next_valence_band_eV": 0.88}, "ground_state": {"method": "r²SCAN+rVV10", "program": "dft", "energy_above_hull_meV_per_atom": 97, "magnetic_order": "none"}, "notes_on_the_results": {"notes": ["The remaining notes are on the crystal's structure and ground state.", "Another structure of this formula, one built by analogy with a form of BaSnS₂, in space group P2_1/c, lies 72 meV per atom below the crystal."]}, "run_times": {"this_property": ["r²SCAN+rVV10 single point with band energies, 2 runs (4 atoms, 150 k-points): 13 s (bands at 48 k-points) and 21 s (bands at 185 k-points) on 4 vCPUs (Intel Xeon).", "r²SCAN+rVV10 single point with band energies, 4 runs (4 atoms, 150 k-points): from 3 s (bands at 251 k-points) to 17 s (bands at 320 k-points) on 16 vCPUs, summing to 37 s.", "BoltzTraP2, band interpolation and Boltzmann transport (4 atoms, 5 bands, 718 irreducible k-points): 25 s on 4 vCPUs (AMD EPYC).", "Together these used 14 vCPU-minutes."]}}